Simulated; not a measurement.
{"formula": "LiDyP4O12", "space_group": "C2/c", "property": "elastic stiffness", "method": {"name": "r²SCAN, from the stresses under strains of about 1% with the atoms relaxed, at 0 K", "program": "our DFT code", "known_error": "In our tests of r²SCAN on semiconductors and insulators without moments, the bulk modulus was typically 6% from the measured one (167 crystals), and the shear modulus 4%, mostly too high (57)."}, "notes": ["The constants are the independent ones, in Voigt's notation, with x along a and y in the plane of a and b.", "The first three moduli are a polycrystal's, as Hill's means of Reuss's and Voigt's bounds, and they give the sound speeds and the Debye temperature. The hydrostatic bulk modulus is a single crystal's, in the limit of zero pressure. The minimum conductivity is Cahill's estimate of what vibrations alone would carry in the same solid fully disordered, at high temperature, and isn't the crystal's.", "An elastically stable crystal can still have unstable vibrations.", "With 4f held in the core, any softening from those electrons' order or their response to a strain is left out. In our tests on 19 such crystals of trivalent lanthanides, eight of them elements, the bulk modulus was typically 4% from the measured one.", "The remaining notes are on the crystal's structure and ground state.", "Dy is calculated as trivalent, with its 4f electrons held in the core, so their moment and levels are left out. Its PAW file is pslibrary's, regenerated with an added f projector that was set by agreement with VASP.", "The gap in r²SCAN is usually too narrow, but the 4f levels that are left out, above all Pr's and Tb's, can really lie inside a wide gap, and make the real one narrower still."], "values": {"bulk_modulus_GPa": 61.4, "shear_modulus_GPa": 38.7, "young_modulus_GPa": 96.0, "poisson_ratio": 0.24, "elastically_stable": true, "elastic_constants_GPa": {"C11": 135, "C12": 12.6, "C13": 38.8, "C22": 141, "C23": 36.0, "C33": 114, "C44": 36.7, "C55": 40.1, "C66": 25.7, "C15": 11.5, "C25": 5.8, "C35": 14.8, "C46": 4.1}, "density_g_per_cm3": 3.66, "hydrostatic_bulk_modulus_GPa": 60.0, "bulk_modulus_bounds_GPa": [60.0, 62.8], "shear_modulus_bounds_GPa": [36.7, 40.7], "universal_anisotropy_index": 0.59, "bulk_over_shear_modulus": 1.59, "young_moduli_along_x_y_z_GPa": [121, 130, 93.0], "linear_compressibilities_along_x_y_z_per_TPa": [5.65, 5.29, 5.74], "longitudinal_sound_speed_km_per_s": 5.56, "transverse_sound_speed_km_per_s": 3.25, "mean_sound_speed_km_per_s": 3.61, "debye_temperature_K": 466, "minimum_lattice_thermal_conductivity_W_per_m_K": 1.3}, "measured": ["Measured: density 3.642 g/cm³ (single crystal, 298 K, single-crystal X-ray diffraction)."], "structure": {"cell": {"a": 16.247, "b": 7.015, "c": 9.567, "beta": 126.1}, "sites": [["Li", "4e", 0, 0.207, 0.25], ["Dy", "4e", 0, 0.7037, 0.25], ["P", "8f", 0.1372, 0.052, 0.1595], ["P", "8f", 0.1459, 0.3504, 0.597], ["O", "8f", 0.0647, 0.0028, 0.2025], ["O", "8f", 0.0698, 0.4167, 0.416], ["O", "8f", 0.1128, 0.2165, 0.0428], ["O", "8f", 0.128, 0.3842, 0.7303], ["O", "8f", 0.1563, 0.1257, 0.579], ["O", "8f", 0.2451, 0.0778, 0.3423]], "relaxed_in": "r²SCAN", "starting_structure": "a measured one from the Crystallography Open Database"}, "ground_state": {"method": "r²SCAN", "program": "our DFT code", "energy_above_hull_meV_per_atom": 0, "magnetic_order_without_4f_moments": "none"}, "run_times": {"this_property": ["Our DFT code, r²SCAN relaxation in a fixed cell for the elastic constants, 9 runs (36 atoms, 45 k-points): from 17 s (4 steps) to 59 s (7 steps) on 16 vCPUs (AMD EPYC), summing to 5.6 min."]}}